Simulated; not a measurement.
{"material": "amorphous Si₂₅Ge₂₂Te₅₃", "family": "infrared chalcogenide glasses", "design": {"base": "Te", "second": "Ge", "second_percent": 22, "third": "Si", "third_percent": 25, "fourth": null, "fourth_percent": 0}, "nominal_atomic_percent": {"Ge": 22.0, "Si": 25.0, "Te": 53.0}, "method": "One cell of this glass, which learned potentials quenched from the melt and DFT then relaxed. One cell's values scatter about the glass's. The melts were cooled under a load, which was chosen to bring six trial glasses near their measured densities. So fast a quench leaves more disorder than a real glass has, and the composition may really crystallise or unmix. The cells were relaxed in r²SCAN+rVV10 at one k-point, without spin, first by VASP and then more tightly by our DFT code, which moved this cell's atoms by up to 0.02 Å. The density, the neighbours, the spectrum and HSE06's levels are our DFT code's, of the cells as it left them. The moduli, the formation energy and any dielectric constant are VASP's, of the cells as VASP had left them. A cell counts as relaxed if no force is over 0.15 eV/Å. A learned potential proposes how the ions follow a strain or a field, and directions in which it slides are pinned. That can leave one cell's modulus a fifth too high. The moduli are Voigt's averages, an upper bound. Neighbours are counted within 0.4 Å of the sum of their covalent radii but not across four-membered rings, and their means are over the atoms. The mean bond length averages each kind of bond's median. The formation energy is from the elements' crystals and molecules, whose runs had their own cutoff and k-meshes, with no correction. The electrons' responses are plain r²SCAN's. The spectrum is our DFT code's, of independent electrons on a 2×2×2 mesh, with the empty bands raised by HSE06's shift. Tauc's line is fitted where α is 100,000 to 400,000 per cm. The index is at 1550 nm, from that spectrum alone. The index leaves out the defects' absorption, below the Tauc gap or under 0.25 eV in r²SCAN. From that cut up to the foot of the range of Tauc's fit, or to 0.2 eV above the cut if that is higher, ε₂ is capped by a curve of Tauc's form, (1 − cut/E)², which is scaled to meet the spectrum there, so that ε₂ falls to zero with no step. That shape is a choice. The cut, and the share of ε₂ that the cap keeps, are the whole glass's. A nearly gapless cell's index can be a fifth from the others'. In plain r²SCAN this cell's gap is 0.25 eV at Γ, but it has none on the spectrum's mesh, so a gap at Γ overstates its band gap.", "check_against_measurements": {"summary": "Against measurements on chalcogenide films and glasses, this method's mean error, and its root-mean-square error in a change, were: density 3% low and 4% (32 cases, and 1 with no value); Young's modulus 14% low and 20% (32 cases); index 7% high and 11% (18 cases); dielectric constant κ 4% high and 24% (8 cases, and 2 with no value); Tauc gap 22% low and 29% (27 cases). Over amorphous materials of all sorts, they were 1% high and 2% for 50 bond lengths, and 1% high and 13% for 53 coordination numbers. Between like materials the Tauc gap did no better than predicting no change. There were too few cases to judge dielectric constant κ. No formation energy or thermal conductivity was compared. The check didn't have the cap on the spectrum, or our DFT code's relaxation, spectra and levels, so the errors with those are untested.", "properties": {"density": {"bar": "met", "least_change_taken_as_resolved": "10%"}, "Young's modulus": {"bar": "missed, with an error in a change of 20%, against a bar of 13% and 44% for predicting no change", "least_change_taken_as_resolved": "22%"}, "refractive index": {"bar": "missed, with an error in a change of 11%, against a bar of 3.5% and 22% for predicting no change", "least_change_taken_as_resolved": "13%"}, "mean bond length": {"bar": "missed, with an error in a change of 2.7% among films, against a bar of 2% and 22% for predicting no change", "least_change_taken_as_resolved": "4%"}, "mean coordination number": {"bar": "missed, with an error in a change of 13% (15% among films), against a bar of 10% and 69% for predicting no change", "least_change_taken_as_resolved": "17%"}}, "failed": {"Tauc gap, between like materials": "an error in a change of 29%, against a bar of 9% and 24% for predicting no change"}}, "atoms_in_the_cell": {"Ge": 22, "Si": 25, "Te": 53}, "density_g_per_cm3": 4.79, "youngs_modulus_gpa": null, "mean_coordination": 2.92, "mean_bond_length_angstrom": 2.58, "formation_energy_ev_per_atom": 0.059, "refractive_index": 3.576, "tauc_gap_ev": null, "bulk_modulus_gpa": null, "shear_modulus_gpa": null, "hse06_gap_between_levels_at_gamma_ev": 0.378, "failures": ["It gave no response to a field. As VASP had left it, its gap in r²SCAN is under 0.25 eV, which is too narrow for a finite field."], "structure_from_the_learned_potential": {"cubic_cell_side_angstrom": 14.692, "positions_angstrom": {"Ge": [[2.983, 5.618, 5.355], [11.501, 5.954, 11.7], [8.032, 7.685, 0.89], [5.814, 11.007, 3.118], [5.768, 2.729, 5.206], [3.386, 11.332, 4.075], [2.661, 3.964, 13.81], [0.915, 8.633, 5.476], [11.67, 7.056, 3.209], [2.813, 9.787, 8.134], [1.208, 0.58, 3.132], [11.724, 4.437, 0.661], [8.257, 0.686, 7.466], [8.866, 1.103, 9.943], [11.575, 1.659, 4.314], [9.44, 2.887, 4.092], [2.112, 1.365, 9.229], [8.65, 10.968, 6.853], [0.279, 9.629, 7.952], [12.536, 13.7, 1.677], [2.183, 0.597, 5.678], [3.76, 1.444, 7.448]], "Si": [[13.965, 11.185, 9.762], [0.722, 12.206, 0.576], [13.133, 2.321, 8.084], [1.79, 8.373, 11.287], [0.45, 6.426, 1.125], [1.262, 9.906, 0.237], [3.677, 7.053, 11.839], [3.917, 4.281, 2.206], [0.22, 8.929, 12.984], [10.162, 13.124, 1.573], [10.293, 8.244, 6.513], [0.855, 8.492, 2.103], [2.717, 5.777, 0.75], [10.761, 2.385, 10.762], [0.625, 14.252, 8.922], [8.311, 13.139, 12.864], [5.525, 0.48, 10.814], [8.172, 11.276, 14.328], [13.078, 0.152, 9.069], [5.316, 7.754, 10.213], [8.155, 8.218, 9.021], [4.079, 7.244, 14.158], [14.003, 6.898, 13.81], [9.044, 13.754, 3.567], [2.135, 0.935, 0.831]], "Te": [[7.707, 8.31, 6.482], [6.576, 12.581, 1.166], [3.732, 14.202, 3.798], [10.049, 3.847, 12.665], [11.361, 3.956, 8.862], [9.256, 13.224, 10.546], [7.838, 1.198, 2.954], [5.72, 14.516, 8.327], [13.583, 2.593, 5.636], [14.08, 5.066, 12.133], [5.789, 13.332, 12.527], [9.588, 4.892, 2.362], [0.602, 2.328, 14.021], [10.986, 14.002, 5.216], [7.362, 9.135, 13.435], [5.979, 4.837, 3.508], [6.704, 8.601, 3.059], [3.228, 10.381, 10.699], [12.178, 12.51, 8.451], [12.899, 9.974, 11.794], [7.294, 12.456, 4.967], [3.505, 4.539, 11.4], [6.187, 5.935, 14.568], [0.363, 7.435, 9.422], [10.655, 8.508, 9.026], [6.604, 9.961, 9.982], [2.178, 3.486, 3.795], [11.515, 7.111, 14.335], [10.775, 10.355, 5.298], [14.688, 12.7, 2.997], [13.454, 13.158, 14.005], [4.488, 11.06, 6.523], [0.571, 3.417, 8.983], [11.497, 6.226, 5.786], [2.96, 8.069, 3.447], [13.652, 9.18, 3.617], [8.178, 3.342, 6.442], [3.832, 9.768, 14.618], [0.471, 6.124, 6.127], [7.058, 2.352, 11.37], [4.079, 7.439, 8.041], [2.855, 13.349, 14.631], [13.606, 5.162, 2.703], [0.736, 12.864, 10.986], [1.132, 13.08, 6.78], [7.293, 6.128, 10.095], [12.727, 1.599, 1.964], [10.27, 10.718, 0.896], [9.61, 0.054, 14.351], [12.678, 0.913, 11.434], [4.466, 3.921, 7.365], [4.367, 2.311, 0.505], [3.164, 0.958, 11.55]]}}, "structure_relaxed_by_dft": {"cubic_cell_side_angstrom": 14.647, "positions_angstrom": {"Ge": [[2.974, 5.583, 5.384], [11.394, 5.966, 11.721], [8.04, 7.503, 0.821], [5.907, 10.885, 3.134], [5.705, 2.771, 5.205], [3.442, 11.107, 3.987], [2.6, 3.975, 13.736], [0.947, 8.63, 5.552], [11.597, 7.057, 3.159], [2.864, 9.776, 8.05], [1.37, 0.578, 3.081], [11.683, 4.475, 0.633], [8.243, 0.772, 7.423], [8.81, 1.105, 9.927], [11.553, 1.744, 4.351], [9.414, 2.99, 4.163], [2.079, 1.261, 9.075], [8.653, 10.832, 6.876], [0.3, 9.715, 7.917], [12.485, 13.802, 1.693], [2.222, 0.345, 5.582], [3.767, 1.42, 7.3]], "Si": [[13.811, 11.097, 9.738], [0.715, 12.199, 0.57], [13.017, 2.276, 8.073], [1.777, 8.45, 11.235], [0.462, 6.484, 1.122], [1.301, 9.927, 0.215], [3.585, 7.06, 11.825], [3.852, 4.286, 2.206], [0.21, 8.979, 12.937], [10.146, 13.138, 1.602], [10.312, 8.126, 6.496], [0.927, 8.541, 2.098], [2.683, 5.768, 0.746], [10.675, 2.401, 10.757], [0.545, 14.133, 8.819], [8.294, 13.096, 12.844], [5.49, 0.442, 10.76], [8.191, 11.225, 14.316], [12.958, 0.095, 9.018], [5.261, 7.783, 10.256], [8.176, 8.089, 9.068], [4.03, 7.226, 14.124], [13.982, 6.938, 13.761], [9.047, 13.73, 3.612], [2.057, 0.936, 0.72]], "Te": [[7.725, 8.158, 6.537], [6.55, 12.494, 1.178], [3.786, 14.035, 3.672], [9.958, 3.849, 12.673], [11.247, 3.941, 8.818], [9.222, 13.153, 10.53], [7.852, 1.24, 3.026], [5.766, 14.465, 8.269], [13.6, 2.601, 5.673], [14.008, 5.116, 12.052], [5.775, 13.29, 12.511], [9.517, 4.952, 2.335], [0.524, 2.371, 13.906], [11.022, 13.997, 5.202], [7.482, 9.057, 13.37], [5.885, 4.9, 3.513], [6.982, 8.554, 3.07], [3.339, 10.37, 10.625], [12.044, 12.433, 8.37], [12.775, 9.947, 11.816], [7.333, 12.399, 5.004], [3.406, 4.568, 11.324], [6.128, 5.849, 14.438], [0.384, 7.45, 9.346], [10.688, 8.325, 9.013], [6.656, 9.908, 9.96], [2.165, 3.443, 3.851], [11.472, 7.158, 14.321], [10.779, 10.251, 5.276], [14.631, 12.777, 2.988], [13.38, 13.198, 13.992], [4.5, 11.076, 6.465], [0.506, 3.311, 9.008], [11.466, 6.104, 5.704], [3.04, 8.015, 3.44], [13.726, 9.216, 3.681], [8.064, 3.465, 6.46], [3.884, 9.759, 14.577], [0.493, 6.131, 6.198], [6.99, 2.32, 11.352], [4.123, 7.406, 8.017], [2.817, 13.323, 14.515], [13.578, 5.204, 2.691], [0.648, 12.762, 10.906], [0.95, 12.883, 6.684], [7.224, 6.08, 10.199], [12.689, 1.725, 1.981], [10.306, 10.744, 0.943], [9.556, 0.092, 14.339], [12.565, 0.864, 11.378], [4.375, 3.952, 7.385], [4.282, 2.304, 0.496], [3.106, 0.874, 11.412]]}}, "structure_as_vasp_had_left_it": {"cubic_cell_side_angstrom": 14.654, "positions_angstrom": {"Ge": [[2.978, 5.599, 5.385], [11.405, 5.965, 11.712], [8.05, 7.508, 0.821], [5.904, 10.883, 3.13], [5.713, 2.764, 5.204], [3.436, 11.105, 3.987], [2.608, 3.977, 13.743], [0.955, 8.652, 5.546], [11.603, 7.06, 3.149], [2.856, 9.783, 8.061], [1.365, 0.583, 3.083], [11.694, 4.469, 0.622], [8.253, 0.762, 7.42], [8.82, 1.1, 9.929], [11.559, 1.75, 4.352], [9.418, 2.995, 4.157], [2.084, 1.265, 9.08], [8.658, 10.843, 6.886], [0.286, 9.723, 7.922], [12.488, 13.803, 1.702], [2.229, 0.345, 5.586], [3.776, 1.426, 7.303]], "Si": [[13.817, 11.106, 9.748], [0.713, 12.201, 0.573], [13.027, 2.281, 8.079], [1.776, 8.45, 11.244], [0.466, 6.483, 1.12], [1.297, 9.93, 0.211], [3.586, 7.065, 11.837], [3.855, 4.284, 2.207], [0.21, 8.978, 12.943], [10.146, 13.143, 1.61], [10.31, 8.128, 6.495], [0.923, 8.544, 2.09], [2.689, 5.771, 0.75], [10.683, 2.4, 10.763], [0.545, 14.143, 8.826], [8.299, 13.103, 12.856], [5.494, 0.444, 10.763], [8.192, 11.234, 14.326], [12.969, 0.102, 9.028], [5.262, 7.785, 10.27], [8.177, 8.1, 9.075], [4.032, 7.228, 14.134], [13.993, 6.937, 13.767], [9.045, 13.739, 3.616], [2.059, 0.935, 0.72]], "Te": [[7.721, 8.165, 6.543], [6.55, 12.505, 1.181], [3.79, 14.04, 3.671], [9.961, 3.85, 12.678], [11.254, 3.947, 8.826], [9.234, 13.15, 10.543], [7.847, 1.242, 3.025], [5.769, 14.462, 8.275], [13.608, 2.607, 5.678], [14.023, 5.114, 12.056], [5.778, 13.304, 12.523], [9.52, 4.956, 2.322], [0.526, 2.374, 13.912], [11.017, 14.011, 5.212], [7.485, 9.065, 13.374], [5.893, 4.898, 3.507], [6.979, 8.548, 3.077], [3.339, 10.375, 10.642], [12.048, 12.447, 8.377], [12.781, 9.951, 11.825], [7.33, 12.405, 5.007], [3.416, 4.571, 11.327], [6.134, 5.852, 14.439], [0.378, 7.451, 9.355], [10.691, 8.333, 9.014], [6.652, 9.916, 9.972], [2.17, 3.443, 3.857], [11.482, 7.161, 14.322], [10.79, 10.256, 5.282], [14.641, 12.776, 2.994], [13.381, 13.2, 14.003], [4.499, 11.072, 6.469], [0.512, 3.321, 9.003], [11.464, 6.105, 5.702], [3.044, 8.016, 3.421], [13.726, 9.222, 3.671], [8.075, 3.465, 6.461], [3.884, 9.765, 14.581], [0.491, 6.149, 6.195], [6.997, 2.325, 11.35], [4.117, 7.407, 8.034], [2.817, 13.326, 14.523], [13.591, 5.202, 2.691], [0.65, 12.771, 10.916], [0.946, 12.891, 6.691], [7.23, 6.085, 10.208], [12.704, 1.723, 1.982], [10.306, 10.746, 0.949], [9.564, 0.093, 14.352], [12.577, 0.868, 11.39], [4.388, 3.96, 7.392], [4.289, 2.3, 0.498], [3.111, 0.877, 11.422]]}}, "notes_on_the_results": {"why_null": "Values of tauc_gap_ev that aren't known to be sound are left out. Values of youngs_modulus_gpa, bulk_modulus_gpa and shear_modulus_gpa that aren't known to be sound are left out."}, "run_times": ["melt and quench on a learned NEP in LAMMPS, and an anneal on PET-MAD-S 1.6, 6 runs (100 atoms): 758 to 1,034 s each on 4 vCPUs (AMD EPYC).", "r²SCAN+rVV10 relaxation in our DFT code, 6 runs (100 atoms): 42 to 134 s each on 8 vCPUs (AMD EPYC).", "r²SCAN optical spectrum and HSE06 levels in our DFT code, 6 runs (100 atoms): 97 to 173 s each on 16 vCPUs (AMD EPYC, Intel Xeon)."]}